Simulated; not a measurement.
{"formula": "MgAgGa6", "space_group": "Cmmm", "property": "optical response and colour of a metal", "method": {"name": "r²SCAN", "program": "dft", "known_error": "In our tests on 21 metals, its reflectance near 633 nm missed the measured one by 4 percentage points in the median, but by 19 to 28 in copper, TiN and AuAl₂, and in an earlier test by 38 in VN."}, "notes": ["The spectrum is that of independent particles, without local fields or spin–orbit coupling. The free electrons' damping isn't calculated, but taken as 0.1 eV. The transitions between bands are smeared by 0.1 eV, and their lifetimes, which would smooth peaks and dips, are left out.", "A reflectance is a flat surface's at normal incidence, and the colour is that of its mirror reflection in daylight. They and ε are means over polarisations. The film is free-standing and has that mean ε, and the sunlight is AM1.5G. The sphere is far smaller than the wavelength, and a value for a range is a mean over photon energy.", "The lowest plasmon is taken as the first energy at which ε₁ rises through zero with an ε₂ under 2, or under 5 if that zero is sharp. The strongest peak of energy loss can lie far higher. Over 8 eV ε₁ often grazes zero, so the plasmon can be many eV wide, and another zero could have counted. Its energy hasn't been tested against measurement."], "values": {"unscreened_plasma_energy_of_free_electrons_eV": 8.7, "least_unscreened_plasma_energy_over_polarisations_eV": 8.51, "polarisation_of_plasmon_and_onset": "none, as they are those of the mean ε", "lowest_plasmon_eV": 13.03, "interband_onset_eV": null, "reflectance_percent": {"450 nm": 88, "550 nm": 89, "633 nm": 90, "650 nm": 90}, "permittivity_at_633_nm": {"ε1": -46, "ε2": 19}, "interband_ε2": {"0.5 eV": 208, "0.75 eV": 123, "1 eV": 89, "1.25 eV": 61, "1.5 eV": 38, "2 eV": 17, "3 eV": 6.6, "5 eV": 1.7}, "plasmonic_quality_−ε1/ε2_at_633_nm": 2.4, "colour_CIELAB": {"L*": 96, "a*": 0, "b*": 1, "C*": 1}, "sunlight_absorbed_by_an_opaque_piece_percent": 11, "daylight_through_a_10_nm_film_percent": 12, "width_of_hyperbolic_range_eV": 0.0, "absorption_of_a_small_sphere_in_water_um2_per_um3": {"400 to 700 nm": 3.9, "700 to 1350 nm": 0.89}, "mean_interband_ε2_from_800_to_2500_nm": 95}, "structure": {"cell": {"a": 6.364, "b": 9.715, "c": 4.705}, "sites": [["Mg", "2a", 0, 0, 0], ["Ag", "2b", 0.5, 0, 0], ["Ga", "4e", 0.25, 0.25, 0], ["Ga", "4h", 0.2919, 0, 0.5], ["Ga", "4j", 0, 0.207, 0.5]], "relaxed_in": "r²SCAN", "starting_structure": "a calculated one from the Alexandria database"}, "ground_state": {"method": "r²SCAN", "program": "dft", "energy_above_hull_meV_per_atom": 137, "magnetic_order": "none"}, "notes_on_the_results": {"notes": ["The free electrons' plasma energy is 8.70 eV (8.5 along a, 8.6 along b and 9.0 along c). With the transitions between bands, the lowest plasmon lies at 13.03 eV, where the mean ε₁ rises through zero and ε₂, with the free electrons' part, is 0.31.", "The mean ε₂ of the transitions between bands is already over 1 at 0.3 eV, the lowest energy that is looked at, so no onset is given. A clear window, in which it stays under 1 just above the plasmon, is looked for only where the plasmon lies under 5 eV.", "At 633 nm, depending on the polarisation, it reflects 88% along a, 89% along b and 91% along c, a contrast of 3 points.", "The absorption of a small sphere of it in water has no strong, clear peak between 0.5 and 5 eV, but rises to 67 μm² per μm³ by 5 eV. The sphere's plasmon needs ε₁ near −3.5 and a small ε₂."]}, "run_times": {"this_property": ["r²SCAN single point with independent-particle optics (8 atoms, 420 k-points, 210-point k-mesh for the optics, 99 bands, k·p interpolation between the k-points): 66 s on 4 vCPUs (AMD EPYC)."]}}